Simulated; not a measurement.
{"formula": "MoGe2", "space_group": "I4/mmm", "property": "Seebeck coefficient against doping and temperature", "of": {"carriers": "holes"}, "method": {"name": "Boltzmann equation at a constant relaxation time, on r²SCAN's bands with spin–orbit coupling", "program": "The DFT code and BoltzTraP2 26.3.1", "known_error": "In our tests on six undoped semimetals at 300 K, it had the wrong sign in four, and missed the measured coefficients by 9 to 177 μV/K. In later tests with the DFT code on ScAs and WSi₂, whose bands overlap by over 1 eV, it had the right signs, and missed their small coefficients by up to 7 μV/K. Our only test on a doped crystal whose bands overlap by over 0.1 eV in r²SCAN was Cu₃SbSe₄, which is really a semiconductor, and there it missed measured coefficients by up to 340 μV/K."}, "notes": ["Each mass is that of one parabolic band with as many holes and the same conductivity or Seebeck coefficient. Those are of the holes alone, and count the undoped crystal's own among them.", "The values without an axis are for grains of all orientations side by side.", "While one sign of carrier conducts, the coefficient depends on how the relaxation time changes with energy, and not on its length. The second set of values has scattering in proportion to the density of states, which in doped crystals missed measurements by more, nearly always falling short, and sometimes had the wrong sign. Among undoped semimetals it had the measured sign in CoSi, NbP, NbAs, TaAs and ScAs, but on r²SCAN's bands not in Fe₂VAl.", "Doping only moves the Fermi level in the static crystal's bands, which is crude at 10²¹ per cm³. Phonon drag and polarons are left out, and whether the crystal can be so doped or so heated isn't calculated.", "The remaining notes are on the crystal's structure and ground state.", "A real form can lie above another if it is made at high pressure or temperature. DFT can also misrank two forms, as r²SCAN puts rutile above anatase, and hcp Co above bcc."], "caution": "Some of these results are doubtful; see the notes after them.", "structure": {"cell": {"a": 3.319, "c": 8.192}, "sites": [["Mo", "2a", 0, 0, 0], ["Ge", "4e", 0, 0, 0.3384]], "relaxed_in": "r²SCAN", "starting_structure": "a calculated one from the Materials Project"}, "values": {"net_doping_per_cm3": [1e+18, 1e+19, 1e+20, 1e+21], "seebeck_coefficient_microvolt_per_K": {"300 K": [-13, -13, -11, 13], "600 K": [-26, -26, -22, 17], "900 K": [-32, -32, -28, 11]}, "seebeck_coefficient_with_scattering_by_density_of_states_microvolt_per_K": {"300 K": [19, 18, 15, -50], "600 K": [6, 6, 3, -34], "900 K": [-14, -14, -14, -27]}, "seebeck_coefficient_by_axis_microvolt_per_K": {"a": {"300 K": [6, 6, 7, 22], "600 K": [13, 14, 16, 41], "900 K": [23, 24, 27, 52]}, "c": {"300 K": [-38, -38, -35, -10], "600 K": [-75, -75, -72, -36], "900 K": [-97, -97, -95, -70]}}, "conductivity_over_relaxation_time_1e18_per_ohm_m_s": {"300 K": [96, 95, 94, 94], "600 K": [100, 100, 100, 100], "900 K": [120, 120, 120, 110]}, "conductivity_over_relaxation_time_by_axis_1e18_per_ohm_m_s": {"a": {"300 K": [80, 81, 82, 100], "600 K": [85, 85, 86, 100], "900 K": [94, 94, 95, 110]}, "c": {"300 K": [130, 130, 120, 80], "600 K": [140, 140, 130, 92], "900 K": [160, 160, 160, 110]}}, "undoped_seebeck_coefficient_microvolt_per_K": {"300 K": -13, "600 K": -26, "900 K": -32}, "undoped_seebeck_coefficient_with_scattering_by_density_of_states_microvolt_per_K": {"300 K": 19, "600 K": 6, "900 K": -14}, "undoped_seebeck_coefficient_by_axis_microvolt_per_K": {"a": {"300 K": 6, "600 K": 13, "900 K": 23}, "c": {"300 K": -38, "600 K": -75, "900 K": -97}}, "undoped_conductivity_over_relaxation_time_1e18_per_ohm_m_s": {"300 K": 96, "600 K": 100, "900 K": 120}, "undoped_conductivity_over_relaxation_time_by_axis_1e18_per_ohm_m_s": {"a": {"300 K": 80, "600 K": 85, "900 K": 94}, "c": {"300 K": 130, "600 K": 140, "900 K": 160}}, "undoped_carriers_of_each_sign_per_cm3": {"300 K": 7e+20, "600 K": 7.7e+20, "900 K": 9.2e+20}, "fermi_level_below_the_valence_band_top_eV": {"300 K": [0.39, 0.39, 0.4, 0.53], "600 K": [0.4, 0.4, 0.41, 0.51], "900 K": [0.4, 0.4, 0.41, 0.5]}, "conductivity_mass_in_electron_masses": {"300 K": [0.42, 0.42, 0.42, 0.52], "600 K": [0.44, 0.44, 0.45, 0.54], "900 K": [0.49, 0.49, 0.5, 0.57]}, "seebeck_mass_in_electron_masses": {"300 K": [0.49, 0.49, 0.5, 1.1], "600 K": [0.65, 0.65, 0.67, 1.2], "900 K": [0.87, 0.87, 0.9, 1.3]}, "highest_power_factor_over_relaxation_time_1e10_W_per_m_K2_s": {"300 K": 1.6, "600 K": 2.9, "900 K": 1.4}, "doping_at_that_power_factor_per_cm3": {"300 K": 1e+21, "600 K": 1e+21, "900 K": 1e+21}, "seebeck_coefficient_at_that_power_factor_microvolt_per_K": {"300 K": 13, "600 K": 17, "900 K": 11}, "overlap_of_these_bands_eV": 0.82}, "ground_state": {"method": "r²SCAN", "program": "dft", "energy_above_hull_meV_per_atom": 47, "magnetic_order": "none"}, "notes_on_the_results": {"notes": ["The undoped crystal's own electrons and holes change the coefficient by 10 μV/K or more up to 10²⁰ per cm³ at 300 K, up to 10²¹ at 600 K and up to 10²¹ at 900 K, and the second set's often at heavier doping and lower temperature too. Those values, of which some even have their sign reversed, hang on the overlap, and on giving electrons and holes the same relaxation time. HSE06 gives these bands no gap.", "The bands have an overlap of 0.82 eV, against an overlap of 0.90 eV without spin–orbit coupling. A narrow gap or an overlap can change much with the method, and these results with it.", "Within 0.3 eV of their top, the valence bands have maxima at a point near k = (0, 0, 0.73) (2 valleys). Here k is in the reciprocal axes of the conventional cell. Valleys with a barrier of under 15 meV between them count as one.", "BoltzTraP2 interpolated the bands from 696 k-points that symmetry leaves distinct, and misses further points in and around the overlap by about 2 meV.", "If the real crystal has a gap, even HSE06 may leave it too narrow or closed, since the structure was relaxed without one, which can move the bonds that set it.", "The undoped values hang on the overlap, and the coefficient above all on the assumption that electrons and holes have the same relaxation time. At 300 and 600 K the two sets disagree even in its sign, so the bands alone don't settle it.", "The highest power factor is sought among the dopings of 10¹⁷ to 10²¹ per cm³ that give the coefficient the carriers' own sign, and leave the Fermi level within 0.5 eV of the overlap. At 300, 600 and 900 K it is still rising at one of those limits. At 300, 600 and 900 K its coefficient is under 100 μV/K in size, so the carriers' own conduction of heat would leave a poor thermoelectric.", "The remaining notes are on the crystal's structure and ground state.", "The crystal lies 47 meV per atom above another structure of this formula, a measured one (COD 1528384) in space group Pnma."]}, "run_times": {"this_property": ["r²SCAN+SOC single point with band energies, 2 runs (3 atoms, 1,125 k-points): 9 s (bands at 102 k-points) and 10 s (bands at 89 k-points) on 4 vCPUs (AMD EPYC).", "r²SCAN+SOC single point with band energies, 2 runs (3 atoms, 1,125 k-points): 6 s (bands at 289 k-points) and 10 s (bands at 256 k-points) on 16 vCPUs (AMD EPYC).", "BoltzTraP2, band interpolation and Boltzmann transport (3 atoms, 7 bands, 696 irreducible k-points): 75 s on 4 vCPUs (AMD EPYC).", "BoltzTraP2, band interpolation and search for valleys (3 atoms, 7 bands, 696 irreducible k-points): 47 s on 4 vCPUs (AMD EPYC).", "Together these used 14 vCPU-minutes."]}}